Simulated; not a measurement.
{"formula": "KNbOBr4", "space_group": "C2", "property": "spin–orbit splittings at the band edges", "method": {"name": "r²SCAN with spin–orbit coupling", "program": "dft", "known_error": "In our tests on 11 semiconductors with no atom heavier than tellurium, r²SCAN's split-off energies were typically 5% under the measured ones (in Carrier and Wei, arXiv:cond-mat/0403409), while its gaps are usually too narrow, and its spin splittings have had only one test against measurement (Sakano et al., arXiv:1205.3005)."}, "notes": ["The bands, and so the gap, were made self-consistent with spin–orbit coupling, with no atom moved.", "Coordinates of k are in the reciprocal axes of the conventional cell.", "The remaining notes are on the crystal's structure and ground state.", "The gap of a halide in r²SCAN+rVV10 is typically 25 to 35% too narrow, by our tests."], "values": {"r²SCAN_gap_without_the_coupling_eV": 2.08, "r²SCAN_gap_with_the_coupling_eV": 2.02, "valence_top_at": "near k = (0.66, 0.13, 0.05)", "conduction_bottom_at": "near k = (0.25, 0, 0.04)", "valence_spin_splitting_meV": 41, "conduction_spin_splitting_meV": 14, "conduction_spin_splitting_coefficient_α_eV_Å": 0.06}, "structure": {"cell": {"a": 13.173, "b": 4, "c": 7.527, "beta": 107.1}, "sites": [["K", "2a", 0, 0, 0], ["Nb", "2b", 0, 0.5642, 0.5], ["O", "2b", 0, 0.0046, 0.5], ["Br", "4c", 0.1412, 0.4952, 0.3326], ["Br", "4c", 0.1448, 0.4959, 0.8109]], "relaxed_in": "r²SCAN+rVV10", "starting_structure": "a calculated one, made by putting other elements into a structure from the Materials Project or the Crystallography Open Database and relaxing it with the learned potential PET-OMat"}, "ground_state": {"method": "r²SCAN+rVV10", "program": "dft", "energy_above_hull_meV_per_atom": 0, "magnetic_order": "none"}, "notes_on_the_results": {"notes": ["Without the coupling, neither edge is a threefold level that lies clear of the other bands, so no split-off energy is given.", "Spins at the valence edge: the band's two branches lie 41 meV apart. The edge is a valley away from the k-points at which time reversal makes them meet, so it has no linear coefficient. Of such points the band comes nearest to the edge at Γ, 18 meV lower, near which its branches part by 2αk, with α of 0.46 eV Å roughly along [3 0 1] and next to nothing across it.", "Spins at the conduction edge: the band's two branches lie 14 meV apart. The edge lies 0.140 Å⁻¹ from Γ, where time reversal makes them meet, and 5.2 meV lower than the band there. Near Γ they part by 2αk, with a linear coefficient α of 0.06 eV Å roughly along [1 0 1] and next to nothing across it. The spins keep mostly to one axis, along [1 0 −1]. Their component along it makes up 96% of their squared length, with each direction of k weighted by its splitting squared. Rashba's pattern makes up 58% of the spins' squared length, with the same weights."]}, "run_times": {"this_property": ["r²SCAN single point, 2 runs (7 atoms): 7 s (60 k-points) and 19 s (225 k-points) on 4 vCPUs.", "r²SCAN single point with band energies, 4 runs (7 atoms, 60 k-points): from 7 s (bands at 11 k-points) to 19 s (bands at 87 k-points) on 4 vCPUs, summing to 47 s.", "r²SCAN+SOC single point with band energies (7 atoms, 60 k-points, with a search for the band edges over many further k-points): 19 s on 16 vCPUs (AMD EPYC).", "Together these used 9.9 vCPU-minutes."]}}